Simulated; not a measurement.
{"formula": "WPt6In", "space_group": "P4/mmm", "property": "orbital make-up of the electronic states", "method": {"name": "r²SCAN, with Löwdin's projections of the states", "program": "our DFT code", "known_error": "In our tests on 61 crystals, our DFT code and VASP agreed within 0.05 eV on a centre and 1 point on a share nine times in ten, but another choice of orbitals often changes a share by 10 to 60% of itself, and typically moves a centre by 0.1 eV, or by 0.3 for an early metal's d and 0.7 for a metal's p."}, "notes": ["Our DFT code projects the states on free atoms' orbitals, made orthogonal by Löwdin's method, and our own script averages over energy, so counts and shares are approximate.", "A shell's centre is the mean energy of the middle 80% of its filled states, over all its element's atoms, and its marks are the means around their 10% and 90% points. Its count includes its share of the bonds, so a formally empty shell has one too.", "Energies are from the Fermi level, and states are counted down to −12 eV, or −17 for W 5d, In 5s and In 5p. A shell may have gaps between its marks, so its centre is a mean and needn't be a level. Weight in a distant band can pull a mark far out, and the centre too.", "Densities of states are of both spins, and are converged to about 5%, except beside narrow peaks and in dips. Those at the Fermi level are averaged over about 0.1 eV, so beside a steep edge they take in its tail.", "The rest of the states lies in shells that aren't named, such as most elements' outer s, or in no orbital, as between the atoms. Most metals' empty p shells aren't projected on, so their neighbours' counts and shares take in part of that weight.", "These states are calculated without spin–orbit coupling, which would split In 5p, Pt 5d and W 5d.", "The remaining notes are on the crystal's structure and ground state.", "The magnetic orders were compared without spin–orbit coupling, which is strong on W, and can change which is lowest."], "caution": "The crystal's structure or ground state is in some doubt; see the notes after the results.", "structure": {"cell": {"a": 3.969, "c": 8.008}, "sites": [["W", "1a", 0, 0, 0], ["Pt", "1c", 0.5, 0.5, 0], ["Pt", "1d", 0.5, 0.5, 0.5], ["Pt", "4i", 0, 0.5, 0.2365], ["In", "1b", 0, 0, 0.5]], "relaxed_in": "r²SCAN", "starting_structure": "a calculated one from the Alexandria database"}, "values": {"filled_shells": {"W 5d": {"electrons_per_atom": 4.7, "centre_eV": -4.2, "lower_mark_eV": -7.1, "upper_mark_eV": -0.7}, "Pt 5d": {"electrons_per_atom": 9.0, "centre_eV": -4.02, "lower_mark_eV": -6.6, "upper_mark_eV": -1.5}, "In 5s": {"electrons_per_atom": 1.2, "centre_eV": -6.98, "lower_mark_eV": -9.7, "upper_mark_eV": -1.8}, "In 5p": {"electrons_per_atom": 2.2, "centre_eV": -5.06, "lower_mark_eV": -8.2, "upper_mark_eV": -1.7}}, "states_at_the_fermi_level_per_eV_per_atom": 0.49, "mean_states_per_eV_per_atom_in_ranges_from_the_fermi_level": {"−1.5 to 0 eV": 0.52, "−0.3 to 0 eV": 0.41, "0 to 0.3 eV": 0.72, "0 to 1.5 eV": 0.75}, "shares_at_the_fermi_level_percent": {"Pt 5d": 47, "W 5d": 39, "In 5p": 8, "the rest": 5}, "states_at_the_fermi_level_per_eV_per_atom_of_its_element": {"W 5d": 1.52, "Pt 5d": 0.31, "In 5s": 0.016, "In 5p": 0.32}}, "ground_state": {"method": "r²SCAN", "program": "our DFT code", "energy_above_hull_meV_per_atom": 31, "magnetic_order": "ferromagnetic", "kind_of_order_is_decided_in_this_method": false}, "notes_on_the_results": {"notes": ["Within 1.5 eV of the Fermi level the density of states, per eV and atom and averaged over about 0.1 eV, is highest (1.09) at +0.85 eV. It stays above half of that from +0.03 to +1.23 eV. Within 1.5 eV of the Fermi level it is lowest (0.25) at +1.45 eV.", "The remaining notes are on the crystal's structure and ground state.", "The magnetic order is undecided, since the lowest states are too close to rank with confidence. DFT often gives a metal weak moments that the real one lacks, so this one's may not be real.", "Spin–orbit coupling takes the ground state's largest spin moment from 0.54 to 0.32 μB."]}, "run_times": {"this_property": ["Our DFT code, r²SCAN single point with density of states (8 atoms, 405 k-points, 2,312-point k-mesh for the density of states, spin-polarised): 36 s on 16 vCPUs (AMD EPYC)."]}}